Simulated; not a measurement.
{"formula": "Sc6AsP3S2", "space_group": "C2/m", "property": "optical response and colour of a metal", "method": {"name": "r²SCAN", "program": "dft", "known_error": "In our tests on 21 metals, its reflectance near 633 nm missed the measured one by 4 percentage points in the median, but by 19 to 28 in copper, TiN and AuAl₂, and in an earlier test by 38 in VN."}, "notes": ["The spectrum is that of independent particles, without local fields or spin–orbit coupling. The free electrons' damping isn't calculated, but taken as 0.1 eV. The transitions between bands are smeared by 0.1 eV, and their lifetimes, which would smooth peaks and dips, are left out.", "A reflectance is a flat surface's at normal incidence, and the colour is that of its mirror reflection in daylight. They and ε are means over polarisations. The film is free-standing and has that mean ε, and the sunlight is AM1.5G. The sphere is far smaller than the wavelength, and a value for a range is a mean over photon energy.", "The lowest plasmon is taken as the first energy at which ε₁ rises through zero with an ε₂ under 2, or under 5 if that zero is sharp. The strongest peak of energy loss can lie far higher. Over 8 eV ε₁ often grazes zero, so the plasmon can be many eV wide, and another zero could have counted. Its energy hasn't been tested against measurement."], "values": {"unscreened_plasma_energy_of_free_electrons_eV": 4.32, "least_unscreened_plasma_energy_over_polarisations_eV": 4.18, "polarisation_of_plasmon_and_onset": "none, as they are those of the mean ε", "lowest_plasmon_eV": 18.3, "interband_onset_eV": null, "reflectance_percent": {"450 nm": 36, "550 nm": 32, "633 nm": 30, "650 nm": 30}, "permittivity_at_633_nm": {"ε1": 7.0, "ε2": 6.9}, "interband_ε2": {"0.5 eV": 2.8, "0.75 eV": 0.86, "1 eV": 1.4, "1.25 eV": 3.1, "1.5 eV": 4.9, "2 eV": 6.8, "3 eV": 10, "5 eV": 8.5}, "colour_CIELAB": {"L*": 63, "a*": 0, "b*": -5, "C*": 5}, "sunlight_absorbed_by_an_opaque_piece_percent": 60, "daylight_through_a_10_nm_film_percent": 47, "width_of_hyperbolic_range_eV": 0.0, "absorption_of_a_small_sphere_in_water_um2_per_um3": {"400 to 700 nm": 12, "700 to 1350 nm": 14}, "mean_interband_ε2_from_800_to_2500_nm": 2.3}, "structure": {"cell": {"a": 16.389, "b": 3.752, "c": 7.523, "beta": 103.48}, "sites": [["Sc", "4i", 0.1646, 0, 0.5891], ["Sc", "4i", 0.169, 0, 0.0787], ["Sc", "4i", 0.4987, 0, 0.2549], ["As", "2a", 0, 0, 0], ["P", "2c", 0, 0, 0.5], ["P", "4i", 0.3329, 0, 0.1675], ["S", "4i", 0.3318, 0, 0.6638]], "relaxed_in": "r²SCAN", "starting_structure": "a calculated one from the Alexandria database"}, "ground_state": {"method": "r²SCAN", "program": "dft", "energy_above_hull_meV_per_atom": 5, "magnetic_order": "none"}, "notes_on_the_results": {"notes": ["The free electrons' plasma energy is 4.32 eV (4.4 along b, 4.3 at 51° from c and 4.2 at 37° from a). The mean ε₁ first rises through zero at 1.18 eV, but with an ε₂ of 3.7 that is too damped to count as a plasmon. With such a loss a zero counts only if its width is under a fifth of its energy, and this one's width is 0.28 eV, which depends on the assumed damping. The lowest zero that is sharp, or has little loss, is the plasmon at 18.30 eV.", "Up to 8 eV, the mean ε₂ of the transitions between bands has a local peak of 10 at 2.9 eV. It is already over 1 at 0.3 eV, the lowest energy that is looked at, so no onset is given. But it falls under 1 higher up. Counting only energies below 5 eV, it stays there longest from 0.71 eV, and that stretch ends at 0.92 eV. A clear window, in which it stays under 1 just above the plasmon, is looked for only where the plasmon lies under 5 eV.", "Between 0.5 and 5 eV, a small sphere of it in water absorbs with its most prominent peak at 1.08 eV, where its cross-section for each volume is 31 μm² per μm³ and ε is −4.4 + 3.0i for the polarisation that absorbs most. By 5 eV that cross-section has risen further, to 45. The sphere's plasmon needs ε₁ near −3.5 and a small ε₂.", "From 5.85 eV to 6.86 eV, ε₁ is negative for one polarisation and positive for another, and that is the widest of several such stretches. But to count as hyperbolic it has to be larger in size than ε₂ in both, and no such range is 0.05 eV wide. Within that stretch it comes nearest at 6.57 eV, where ε is −0.53 + 5.6i along b and 0.54 + 5.9i at 28° from c."]}, "run_times": {"this_property": ["r²SCAN single point with independent-particle optics (12 atoms, 288 k-points, 152 bands, k·p interpolation between the k-points): 54 s on 16 vCPUs (AMD EPYC)."]}}